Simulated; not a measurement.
{"formula": "W(PO4)2", "space_group": "P-3m1", "property": "effective masses", "method": {"name": "r²SCAN+rVV10 without spin–orbit coupling or phonons, as the bare bands' conductivity masses, averaged over each edge's carriers at 300 K", "program": "The DFT code and BoltzTraP2 26.3.1", "known_error": "We have no test on bands as narrow as its holes', whose masses depend strongly on the functional, and whose real carriers often hop as small polarons, while in our tests the electrons' masses of 12 semiconductors were 8% off HSE06's."}, "notes": ["A carrier's mass is the harmonic mean over directions.", "The distance to the next band is the least at one k-point, among the states within 0.1 eV of the edge.", "Spin–orbit coupling on its heavy atoms can change the masses markedly.", "Coordinates of k are in the reciprocal axes of the conventional cell.", "The remaining notes are on the crystal's structure and ground state.", "The gap in r²SCAN+rVV10 is typically 20 to 30% too narrow, by our tests."], "values": {"electron_mass_mₑ": 0.79, "electron_masses_by_direction_mₑ": {"in the ab plane": 0.55, "along c": 4.8}, "electron_density_of_states_mass_mₑ": 1.0, "effective_density_of_conduction_states_at_300_K_per_cm3": 2.6e+19, "conduction_bottom_at": "Γ", "distance_to_the_next_conduction_band_eV": 0.34, "hole_mass_mₑ": 11, "hole_masses_by_direction_mₑ": {"in the ab plane": 12, "along c": 9.7}, "hole_density_of_states_mass_mₑ": 26, "effective_density_of_valence_states_at_300_K_per_cm3": 3.3e+21, "valence_top_at": "near k = (0.3, 0, 0.04)", "distance_to_the_next_valence_band_eV": 0.0}, "structure": {"cell": {"a": 5.133, "c": 5.666}, "sites": [["W", "1a", 0, 0, 0], ["P", "2d", "1/3", "2/3", 0.3074], ["O", "2d", "1/3", "2/3", 0.5649], ["O", "6i", 0.1738, 0.8262, 0.1908]], "relaxed_in": "r²SCAN+rVV10", "starting_structure": "a calculated one from the Alexandria database"}, "ground_state": {"method": "r²SCAN+rVV10", "program": "dft", "energy_above_hull_meV_per_atom": 49, "magnetic_order": "none"}, "notes_on_the_results": {"notes": ["The remaining notes are on the crystal's structure and ground state.", "The crystal lies 49 meV per atom above another structure of this formula, one from the Materials Project in space group C2/m."]}, "run_times": {"this_property": ["r²SCAN+rVV10 single point with band energies, 2 runs (11 atoms, 100 k-points): 4 s (bands at 1 k-point) and 6 s (bands at 62 k-points) on 4 vCPUs (AMD EPYC).", "r²SCAN+rVV10 single point with band energies, 4 runs (11 atoms, 100 k-points): from 3 s (bands at 288 k-points) to 6 s (bands at 320 k-points) on 16 vCPUs, summing to 17 s.", "BoltzTraP2, band interpolation and Boltzmann transport (11 atoms, 7 bands, 522 irreducible k-points): 8 s on 4 vCPUs (AMD EPYC).", "Together these used 5.7 vCPU-minutes."]}}